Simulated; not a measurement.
{"formula": "Au3Ga2Sn", "space_group": "Pmma", "property": "relaxed structure and formation energy", "method": {"name": "r²SCAN", "program": "dft", "known_error": "On alloys and other crystals with few anions or none in our tests, it missed measured formation enthalpies by 0.05 eV per atom and volumes by 1.5% on average. Its competing phases and elements may have used any of our builds. Put on one zero, their energies agreed within 0.13 meV per atom in nine of ten, but about one magnetic run in fifty ended in another state."}, "notes": ["A learned potential took the relaxation's first steps, and DFT finished it. No distortion of lower symmetry was looked for, except any that an order of spins or orbitals brings, so the crystal may be unstable against one.", "The values with spin–orbit coupling rest on a further run, with no atom moved. All the others leave it out.", "The hull is built from a list of measured and predicted phases of these elements, in the same method. Most of those were relaxed by a learned potential and then loosely by DFT, which in a few left the potential's cell as it was.", "In our tests the cohesive energies of 22 transition metals missed by 0.4 eV per atom on average, and a compound carries its elements' errors in proportion.", "The states at the Fermi level are averaged over about 0.1 eV.", "A label such as Au1 counts that element's sites, in the structure's order.", "The formation energy is relative to fcc Au, α-Ga and grey Sn.", "Our list of phases has no other structure of this formula, so none was compared.", "r²SCAN puts grey tin, the reference for Sn, about 0.1 eV per atom too far below white tin, the metal (against the real difference in Mehl et al., arXiv:2010.07168). So a metal's formation energy can be about 0.1 eV too high for each Sn atom, as our fit to measured intermetallics also finds, with a wide scatter. That changes its energy above the hull only where elemental Sn is a competing phase."], "structure": {"cell": {"a": 5.606, "b": 4.236, "c": 10.34}, "sites": [["Au", "2a", 0, 0, 0], ["Au", "4j", 0.002, 0.5, 0.2962], ["Ga", "2e", 0.25, 0, 0.2264], ["Ga", "2f", 0.25, 0.5, 0.9229], ["Sn", "2e", 0.25, 0, 0.5749]], "relaxed_in": "r²SCAN", "before_relaxation": {"source": "a calculated one from the Alexandria database", "space_group": "Pmma", "cell": {"a": 5.722, "b": 4.236, "c": 10.512}, "sites": [["Au", "2a", 0, 0, 0], ["Au", "4j", 0.0024, 0.5, 0.3016], ["Ga", "2e", 0.25, 0, 0.2235], ["Ga", "2f", 0.25, 0.5, 0.9141], ["Sn", "2e", 0.25, 0, 0.5629]]}}, "values": {"formation_energy_eV_per_atom": -0.112, "energy_above_hull_meV_per_atom": 77, "cohesive_energy_eV_per_atom": 3.31, "band_gap_eV": 0.0, "states_at_fermi_level_per_eV_per_atom": 0.31, "unenhanced_sommerfeld_coefficient_mJ_per_K2_per_mol_of_atoms": 0.73, "density_g_per_cm3": 11.48, "volume_Å3_per_atom": 20.46, "magnetic_order": "none", "formation_energy_with_spin_orbit_eV_per_atom": -0.121, "band_gap_with_spin_orbit_eV": 0.0, "states_at_fermi_level_with_spin_orbit_per_eV_per_atom": 0.32, "dimensions_of_bonding": 3, "is_polar": false, "nearest_neighbours_Å": {"Au–Ga": 2.63, "Au–Sn": 2.87}, "neighbours": {"Au1": "6 Ga (4 at 2.66 and 2 at 2.73 Å) and 2 Au at 2.80 Å", "Au2": "3 Ga (2 at 2.63 and 1 at 2.67 Å), 2 Au at 2.78 and 2.82 Å and 2 Sn at 2.87 Å", "Ga1": "6 Au (4 at 2.63 and 2 at 2.73 Å)", "Ga2": "6 Au (4 at 2.66 and 2 at 2.67 Å) and 2 Ga at 3.23 Å", "Sn": "4 Au at 2.87 Å and 2 Sn at 3.20 Å"}, "shortest_distances_of_other_pairs_Å": {"Ga–Sn": 3.47}, "lowest_mixture_of_other_formulas": [{"formula": "AuGa", "space_group": "Pnma", "share_of_atoms": 0.667, "formation_energy_eV_per_atom": -0.219, "structure_is_from": "the Materials Project"}, {"formula": "AuSn", "space_group": "P6_3/mmc", "share_of_atoms": 0.333, "formation_energy_eV_per_atom": -0.13, "structure_is_from": "the Materials Project"}], "energy_above_that_mixture_meV_per_atom": 77}, "notes_on_the_results": {"notes": ["No lower state came from starting with parallel spins."]}, "run_times": {"relaxation_and_ground_state": ["The learned potential PET-MAD, first guess at the structure, which DFT may not use (12 atoms): 14 s on 4 vCPUs (AMD EPYC).", "r²SCAN single point, 4 runs (12 atoms): from 22 s (140 k-points, light settings) to 45 s (140 k-points, spin-polarised, light settings) on 4 vCPUs (Intel Xeon), summing to 2.1 min.", "r²SCAN single point (12 atoms, 378 k-points): 17 s on 16 vCPUs (AMD EPYC).", "r²SCAN relaxation (12 atoms, 168 k-points, 9 steps): 18 s on 16 vCPUs (Intel Xeon).", "r²SCAN single point with band energies (12 atoms, 192 k-points, bands at 186 k-points): 10 s on 16 vCPUs (AMD EPYC).", "r²SCAN single point with density of states (12 atoms, 105 k-points, 840-point k-mesh for the density of states): 18 s on 16 vCPUs (Intel Xeon).", "r²SCAN+SOC single point with density of states (12 atoms, 105 k-points, 840-point k-mesh for the density of states): 90 s on 16 vCPUs (Intel Xeon).", "Together these used 50 vCPU-minutes."]}}